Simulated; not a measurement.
{"material": "amorphous Ge₃₈Sb₁₃Te₃₀S₁₉", "family": "selector and phase-change alloys", "design": {"base": "Ge", "second": "Te", "second_percent": 30, "third": "Sb", "third_percent": 13, "fourth": "S", "fourth_percent": 19}, "nominal_atomic_percent": {"Ge": 38.0, "S": 19.0, "Sb": 13.0, "Te": 30.0}, "method": "One cell of this glass, which learned potentials quenched from the melt and DFT then relaxed. One cell's values scatter about the glass's. The melts were cooled under a load, which was chosen to bring six trial glasses near their measured densities. So fast a quench leaves more disorder than a real glass has, and the composition may really crystallise or unmix. VASP then calculated the cells in r²SCAN+rVV10 at one k-point, without spin. A cell counts as relaxed if no force is over 0.15 eV/Å. A learned potential proposes how the ions follow a strain or a field, and directions in which it slides are pinned. That can leave one cell's modulus a fifth too high. The moduli are Voigt's averages, an upper bound. Neighbours are counted within 0.4 Å of the sum of their covalent radii but not across four-membered rings, and their means are over the atoms. The mean bond length averages each kind of bond's median. The formation energy is from the elements' crystals and molecules, whose runs had their own cutoff and k-meshes, with no correction. The electrons' responses are plain r²SCAN's. The spectrum is of independent electrons on a finer mesh, with the empty bands raised by HSE06's shift. Tauc's line is fitted where α is 100,000 to 400,000 per cm. The index is at 1550 nm, from that spectrum alone. The index leaves out the defects' absorption, below the Tauc gap or under 0.25 eV in r²SCAN. A nearly gapless cell's index can be a fifth from the others'.", "check_against_measurements": {"summary": "Against measurements on chalcogenide films and glasses, this method's mean error, and its root-mean-square error in a change, were: density 3% low and 4% (32 cases, and 1 with no value); Young's modulus 14% low and 20% (32 cases); index 7% high and 11% (18 cases); dielectric constant κ 4% high and 24% (8 cases, and 2 with no value); Tauc gap 22% low and 29% (27 cases). Over amorphous materials of all sorts, they were 1% high and 2% for 50 bond lengths, and 1% high and 13% for 53 coordination numbers. Between like materials the Tauc gap did no better than predicting no change. There were too few cases to judge dielectric constant κ. No formation energy or thermal conductivity was compared.", "properties": {"density": {"bar": "met", "least_change_taken_as_resolved": "10%"}, "Young's modulus": {"bar": "missed, with an error in a change of 20%, against a bar of 13% and 44% for predicting no change", "least_change_taken_as_resolved": "22%"}, "refractive index": {"bar": "missed, with an error in a change of 11%, against a bar of 3.5% and 22% for predicting no change", "least_change_taken_as_resolved": "13%"}, "mean bond length": {"bar": "missed, with an error in a change of 2.7% among films, against a bar of 2% and 22% for predicting no change", "least_change_taken_as_resolved": "4%"}, "mean coordination number": {"bar": "missed, with an error in a change of 13% (15% among films), against a bar of 10% and 69% for predicting no change", "least_change_taken_as_resolved": "17%"}}, "failed": {"Tauc gap, between like materials": "an error in a change of 29%, against a bar of 9% and 24% for predicting no change"}}, "atoms_in_the_cell": {"Ge": 37, "S": 19, "Sb": 12, "Te": 29}, "density_g_per_cm3": 4.97, "youngs_modulus_gpa": 34.142, "mean_coordination": 2.948, "mean_bond_length_angstrom": 2.588, "formation_energy_ev_per_atom": -0.039, "bulk_modulus_gpa": 22.882, "shear_modulus_gpa": 13.642, "failures": [], "structure_from_the_learned_potential": {"cubic_cell_side_angstrom": 14.13, "positions_angstrom": {"Ge": [[6.847, 1.832, 10.12], [12.945, 10.503, 5.946], [12.414, 7.032, 10.133], [8.516, 6.733, 7.205], [12.405, 6.747, 12.615], [6.281, 5.238, 11.549], [6.825, 13.399, 6.782], [9.427, 8.649, 12.142], [5.373, 4.416, 3.436], [7.039, 13.375, 13.463], [6.942, 10.145, 5.241], [3.34, 14.069, 5.676], [12.141, 11.283, 11.55], [7.111, 10.355, 8.862], [3.071, 3.712, 2.606], [12.25, 3.459, 11.59], [8.523, 14.039, 10.302], [12.025, 1.545, 8.08], [6.154, 8.526, 3.634], [13.619, 2.136, 10.011], [13.146, 8.456, 0.141], [11.592, 2.939, 2.613], [0.705, 11.652, 13.925], [2.823, 0.389, 13.644], [6.884, 8.67, 11.907], [13.366, 0.127, 4.647], [13.222, 13.7, 7.042], [13.373, 13.253, 12.722], [8.747, 11.291, 2.099], [0.14, 2.416, 4.541], [3.178, 4.978, 0.412], [0.072, 7.324, 8.245], [5.276, 6.526, 4.863], [2.821, 4.607, 10.967], [10.742, 3.733, 4.838], [10.453, 8.114, 4.009], [5.361, 5.93, 13.769]], "S": [[7.325, 11.956, 3.917], [6.885, 7.011, 10.365], [5.628, 8.13, 13.708], [2.54, 6.792, 11.181], [1.372, 9.126, 8.636], [2.593, 3.521, 12.896], [6.711, 11.45, 0.506], [7.683, 0.836, 0.77], [3.172, 7.184, 5.104], [8.695, 12.7, 12.148], [6.175, 6.701, 6.92], [12.894, 0.852, 14.109], [0.719, 9.296, 3.167], [4.422, 9.569, 2.666], [12.17, 11.792, 7.614], [13.502, 4.812, 12.868], [8.188, 12.536, 8.578], [10.28, 3.364, 0.884], [4.887, 4.195, 10.126]], "Sb": [[3.371, 7.696, 8.975], [5.71, 3.238, 6.887], [9.688, 1.639, 6.158], [0.292, 6.125, 3.126], [6.015, 2.462, 14.041], [10.805, 1.745, 13.153], [0.077, 3.385, 2.089], [4.982, 11.926, 2.357], [2.088, 5.779, 7.123], [1.106, 12.933, 3.345], [1.395, 10.791, 5.262], [13.515, 10.959, 2.079]], "Te": [[7.065, 4.932, 1.43], [4.053, 1.333, 1.861], [9.846, 6.317, 13.129], [11.19, 4.788, 9.581], [1.724, 7.093, 0.806], [6.725, 2.326, 4.437], [9.051, 5.71, 4.717], [5.213, 11.09, 6.978], [11.117, 0.084, 10.17], [8.113, 3.388, 11.941], [8.325, 8.58, 2.122], [11.898, 6.623, 2.033], [5.097, 0.269, 12.028], [0.867, 0.059, 10.9], [10.878, 10.161, 13.788], [11.234, 11.024, 4.008], [3.312, 11.817, 13.992], [1.622, 3.374, 9.038], [8.264, 3.338, 8.119], [0.385, 9.916, 12.036], [12.493, 7.972, 6.335], [11.115, 0.417, 3.363], [5.496, 10.619, 10.981], [1.594, 12.978, 7.454], [10.532, 8.836, 9.756], [2.539, 2.492, 5.495], [13.019, 4.131, 6.115], [9.097, 9.417, 6.395], [4.834, 0.706, 7.981]]}}, "structure_relaxed_by_dft": {"cubic_cell_side_angstrom": 14.138, "positions_angstrom": {"Ge": [[6.845, 1.811, 10.15], [13.061, 10.382, 5.883], [12.391, 7.275, 10.072], [8.613, 6.836, 7.248], [12.223, 6.842, 12.56], [6.244, 5.278, 11.596], [6.859, 13.435, 6.814], [9.223, 8.763, 12.318], [5.306, 4.467, 3.424], [6.961, 13.388, 13.46], [6.996, 10.183, 5.277], [3.311, 13.907, 5.597], [12.06, 11.071, 11.441], [7.184, 10.353, 8.879], [3.018, 3.697, 2.552], [12.182, 3.57, 11.569], [8.557, 14.037, 10.331], [12.093, 1.474, 8.12], [6.294, 8.58, 3.622], [13.66, 2.23, 10.062], [12.955, 8.481, 0.198], [11.568, 2.861, 2.664], [0.639, 11.765, 13.767], [2.693, 0.36, 13.761], [6.702, 8.753, 12.021], [13.418, 0.067, 4.549], [13.245, 13.673, 6.951], [13.115, 13.333, 12.638], [8.73, 11.415, 2.073], [0.178, 2.353, 4.495], [3.141, 4.9, 0.327], [0.271, 7.111, 8.197], [5.382, 6.596, 4.83], [2.781, 4.576, 10.885], [10.797, 3.654, 4.943], [10.535, 8.068, 4.027], [5.28, 5.967, 13.778]], "S": [[7.321, 12.016, 3.927], [6.801, 7.101, 10.453], [5.353, 8.187, 13.729], [2.529, 6.756, 11.111], [1.444, 9.064, 8.529], [2.473, 3.461, 12.795], [6.655, 11.467, 0.508], [7.61, 0.857, 0.725], [3.325, 7.412, 5.156], [8.628, 12.672, 12.168], [6.285, 6.697, 6.906], [12.871, 0.969, 14.071], [1.059, 9.142, 3.316], [4.49, 9.593, 2.736], [12.147, 11.746, 7.441], [13.402, 4.941, 12.878], [8.252, 12.551, 8.583], [10.181, 3.306, 0.96], [4.897, 4.174, 10.158]], "Sb": [[3.451, 7.69, 8.927], [5.689, 3.269, 6.934], [9.813, 1.572, 6.414], [0.369, 6.082, 3.133], [5.92, 2.481, 14.026], [10.754, 1.824, 13.167], [0.037, 3.366, 2.064], [5.006, 11.951, 2.433], [2.427, 5.805, 6.887], [1.284, 12.867, 3.417], [1.552, 10.722, 5.362], [13.882, 10.664, 2.027]], "Te": [[7.007, 5.02, 1.449], [4.019, 1.302, 1.869], [9.693, 6.412, 13.269], [11.109, 4.97, 9.612], [1.733, 7.041, 0.769], [6.649, 2.409, 4.455], [9.14, 5.666, 4.815], [5.252, 11.118, 7.028], [11.162, 14.073, 10.187], [8.085, 3.43, 11.998], [8.406, 8.671, 2.059], [11.94, 6.605, 2.064], [5.005, 0.291, 12.064], [0.764, 0.063, 10.897], [10.844, 10.284, 13.824], [11.553, 10.882, 3.719], [3.264, 11.809, 14.057], [1.603, 3.402, 8.912], [8.287, 3.346, 8.156], [0.342, 9.833, 12.062], [12.559, 7.849, 6.305], [11.096, 0.314, 3.365], [5.403, 10.674, 10.917], [1.586, 12.977, 7.505], [10.316, 9.053, 9.954], [2.591, 2.347, 5.396], [13.098, 3.962, 6.227], [9.196, 9.516, 6.396], [4.859, 0.703, 8.002]]}}, "run_times": ["melt and quench on a learned NEP in LAMMPS, and an anneal on PET-MAD-S 1.6, 6 runs (97 to 103 atoms): 820 to 888 s each on 4 vCPUs (AMD EPYC, Intel Xeon).", "r²SCAN+rVV10 relaxation in VASP, 6 runs (97 to 103 atoms): 707 to 1,426 s each on 16 vCPUs (AMD EPYC, Intel Xeon).", "r²SCAN response to a field in VASP, 4 runs (97 to 103 atoms): 2,239 to 7,007 s each on 16 vCPUs (AMD EPYC).", "r²SCAN+rVV10 force constants in VASP, 2 runs (97 atoms): 587 to 720 s each on 16 vCPUs (AMD EPYC).", "r²SCAN+rVV10 elastic constants in VASP, 6 runs (97 to 103 atoms): 463 to 1,337 s each on 16 vCPUs (AMD EPYC, Intel Xeon).", "HSE06 levels in VASP, 4 runs (97 to 103 atoms): 128 to 385 s each on 16 vCPUs (AMD EPYC, Intel Xeon).", "r²SCAN optical spectrum in VASP, 4 runs (97 to 103 atoms): 417 to 597 s each on 16 vCPUs (AMD EPYC, Intel Xeon)."]}